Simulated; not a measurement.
{"formula": "Cu7Ag", "space_group": "Pmmm", "property": "optical response and colour of a metal", "method": {"name": "r²SCAN", "program": "dft", "known_error": "In our tests on 21 metals, its reflectance near 633 nm missed the measured one by 4 percentage points in the median, but by 19 to 28 in copper, TiN and AuAl₂, and in an earlier test by 38 in VN."}, "notes": ["The spectrum is that of independent particles, without local fields or spin–orbit coupling. The free electrons' damping isn't calculated, but taken as 0.1 eV. The transitions between bands are smeared by 0.1 eV, and their lifetimes, which would smooth peaks and dips, are left out.", "A reflectance is a flat surface's at normal incidence, and the colour is that of its mirror reflection in daylight. They and ε are means over polarisations. The film is free-standing and has that mean ε, and the sunlight is AM1.5G. The sphere is far smaller than the wavelength, and a value for a range is a mean over photon energy.", "r²SCAN puts the filled d bands of Cu too high, so any transitions from them begin too low, in a true metal by some tenths of an eV.", "The lowest plasmon is taken as the first energy at which ε₁ rises through zero with an ε₂ under 2, or under 5 if that zero is sharp."], "values": {"unscreened_plasma_energy_of_free_electrons_eV": 8.69, "polarisation_of_plasmon_and_onset": "none, as they are those of the mean ε", "lowest_plasmon_eV": null, "interband_onset_eV": null, "reflectance_percent": {"450 nm": 57, "550 nm": 66, "633 nm": 73, "650 nm": 75}, "permittivity_at_633_nm": {"ε1": -11, "ε2": 7.6}, "interband_ε2": {"0.5 eV": 16, "0.75 eV": 4.0, "1 eV": 1.6, "1.25 eV": 0.77, "1.5 eV": 0.48, "2 eV": 6.9, "3 eV": 6.6, "5 eV": 6.4}, "plasmonic_quality_−ε1/ε2_at_633_nm": 1.4, "colour_CIELAB": {"L*": 85, "a*": 1, "b*": 9, "C*": 9}, "sunlight_absorbed_by_an_opaque_piece_percent": 19, "daylight_through_a_10_nm_film_percent": 41, "width_of_hyperbolic_range_eV": 0.0, "absorption_of_a_small_sphere_in_water_um2_per_um3": {"400 to 700 nm": 29, "700 to 1350 nm": 1.1}, "mean_interband_ε2_from_800_to_2500_nm": 3.0}, "structure": {"cell": {"a": 2.625, "b": 5.227, "c": 7.122}, "sites": [["Cu", "1a", 0, 0, 0], ["Cu", "1c", 0, 0, 0.5], ["Cu", "1e", 0, 0.5, 0], ["Cu", "4v", 0.5, 0.2411, 0.2376], ["Ag", "1g", 0, 0.5, 0.5]], "relaxed_in": "r²SCAN", "starting_structure": "a calculated one from the Open Quantum Materials Database"}, "ground_state": {"method": "r²SCAN", "program": "dft", "energy_above_hull_meV_per_atom": 60, "magnetic_order": "none"}, "notes_on_the_results": {"notes": ["The free electrons' plasma energy is 8.69 eV (8.8 along a, 8.6 along b and 8.7 along c). The mean ε₁ first rises through zero at 9.28 eV, but with an ε₂ of 2.1 that is too damped to count as a plasmon. With such a loss a zero counts only if its width is under a fifth of its energy, and this one's width is more than that energy. The mean ε has no plasmon up to 22 eV.", "Up to 8 eV, the mean ε₂ of the transitions between bands has local peaks of 7.4 at 2.2 eV and 6.8 at 4.7 eV. It is already over 1 at 0.3 eV, the lowest energy that is looked at, so no onset is given. But it falls under 1 higher up. Counting only energies below 5 eV, it stays there longest from 1.16 eV, and that stretch ends at 1.63 eV.", "Between 0.5 and 5 eV, a small sphere of it in water absorbs with its most prominent peak at 3.84 eV, where its cross-section for each volume is 69 μm² per μm³ and ε is −1.8 + 5.2i for the polarisation that absorbs most. The sphere's plasmon needs ε₁ near −3.5 and a small ε₂.", "The remaining notes are on the crystal's structure and ground state.", "Another structure of this formula, one from OQMD in space group Pmmm too but with its atoms arranged differently, lies 9 meV per atom below the crystal."]}, "run_times": {"this_property": ["r²SCAN single point with independent-particle optics (8 atoms, 576 k-points, 112 bands, k·p interpolation between the k-points): 2.1 min on 4 vCPUs (AMD EPYC)."]}}